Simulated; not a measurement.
{"material": "amorphous Be₀.₇Hf₀.₃O₁.₃ on GaN", "family": "amorphous insulators on GaN and silicon carbide", "design": {"channel": "GaN", "host": "Be", "guest": "Hf", "share": 0.3, "nitrogen": 0}, "what": "one periodic stack of amorphous Be₀.₇Hf₀.₃O₁.₃ and GaN(0001), with two interfaces", "formula": "Be40Ga120Hf17H18N120O83", "method": "Quenched from the melt with the learned potential PET-MAD, and partly relaxed in r²SCAN with the channel's inner planes held. The barriers use this stack's line-up, HSE06 edges for the channel, and dielectric-dependent PBE0 edges for the vibrating glass. The channel is two mirrored halves, whose backs are capped with hydrogen and face each other across a gap.", "check_against_measurements": {"summary": "Barriers for holes were compared with 18 photoemission values from three groups, mostly of simple oxides on GaN. A change of insulator within one group's values was 0.63 eV off, against 1.03 eV for predicting no change, but among the metal oxides alone it was hardly better than predicting no change. Barriers for electrons failed the same check (1.6 eV off, no better than no change), and oxynitrides, the interface's own dipole and the other properties are unchecked.", "properties": {"barrier for holes": {"bar": "missed, with an error in a change of 0.63 eV, where 0.5 was allowed and predicting no change gives 1.03", "least_change_taken_as_resolved": "0.65 eV"}}, "failed": {"barrier for electrons": "an error in a change of 1.63 eV, against a bar of 0.50 and 1.60 for predicting no change"}}, "known_limit": "Against 12 measured cases on GaN and SiC, ten of this method's conduction edges were within about 0.8 eV, as often high as low. MgO's was about 3 eV too low, and that of an oxide of Al and Ti 1.5 eV too high. So a change in the barrier for electrons between insulators was no better than predicting none.", "caveats": ["By our own rule, a cell is partly crystallised if its cations' strongest Bragg peak is over half a perfect crystal's. Glassy ones have 0.15 to 0.4 of it, and some lie between.", "The hybrid's gaps of these glasses can miss those of real films by about 2 eV either way. Silica's is 9.9 eV against a measured 8.9 (Afanas'ev and Stesmans, 2000), and MgO's barriers on GaN are 2.3 eV for holes and 0.1 for electrons, against a measured 1.2 and 2.8 (Supardan and colleagues, 2019)."], "quench_ps": 13.8, "partly_crystallised": false, "strongest_bragg_peak_of_the_cations": 0.148, "barriers_ev": {"electrons": 2.653, "holes": 1.304}, "r2scan_gap_at_one_k_point_ev": 2.348, "largest_force_left_ev_angstrom": 0.082, "structure_from_learned_potential": {"lattice_angstrom": [[9.567, 5.524, 0.0], [-9.567, 5.524, 0.0], [0.0, 0.0, 44.888]], "sites_fractional": [["Ga", 0.9996, 0.4985, 0.6221], ["Ga", 0.1602, 0.8286, 0.6242], ["Ga", 0.9987, 0.9983, 0.6218], ["Ga", 0.1686, 0.3346, 0.6242], ["Ga", 0.3307, 0.6643, 0.6267], ["Ga", 0.3271, 0.1665, 0.6229], ["Ga", 0.4976, 0.5052, 0.6256], ["Ga", 0.6683, 0.8422, 0.6262], ["Ga", 0.4916, 0.9975, 0.6279], ["Ga", 0.6555, 0.3246, 0.6252], ["Ga", 0.8338, 0.6612, 0.6239], ["Ga", 0.8373, 0.1667, 0.6279], ["N", 0.1662, 0.6652, 0.6095], ["N", 0.3289, 0.9982, 0.6108], ["N", 0.1634, 0.1677, 0.6094], ["N", 0.3314, 0.5021, 0.6102], ["N", 0.4983, 0.8348, 0.6126], ["N", 0.4952, 0.3362, 0.6104], ["N", 0.6689, 0.6714, 0.6127], ["N", 0.8339, 0.0031, 0.6101], ["N", 0.6645, 0.1601, 0.613], ["N", 0.8256, 0.4913, 0.6109], ["N", 0.996, 0.8285, 0.6094], ["N", 0.9994, 0.3306, 0.6109], ["Ga", 0.1676, 0.6668, 0.5668], ["Ga", 0.3333, 0.9994, 0.5673], ["Ga", 0.1666, 0.1673, 0.5663], ["Ga", 0.3331, 0.5008, 0.5671], ["Ga", 0.4995, 0.8337, 0.5683], ["Ga", 0.4996, 0.3343, 0.5671], ["Ga", 0.6668, 0.6677, 0.5679], ["Ga", 0.8329, 0.0008, 0.5671], ["Ga", 0.6665, 0.1649, 0.5684], ["Ga", 0.8319, 0.4985, 0.567], ["Ga", 1.0, 0.8324, 0.5664], ["Ga", 0.9996, 0.3319, 0.5672], ["N", 0.0, 0.5, 0.5529], ["N", 0.1667, 0.8333, 0.5529], ["N", 0.0, 0.0, 0.5529], ["N", 0.1667, 0.3333, 0.5529], ["N", 0.3333, 0.6667, 0.5529], ["N", 0.3333, 0.1667, 0.5529], ["N", 0.5, 0.5, 0.5529], ["N", 0.6667, 0.8333, 0.5529], ["N", 0.5, 0.0, 0.5529], ["N", 0.6667, 0.3333, 0.5529], ["N", 0.8333, 0.6667, 0.5529], ["N", 0.8333, 0.1667, 0.5529], ["Ga", 0.0, 0.5, 0.5093], ["Ga", 0.1667, 0.8333, 0.5093], ["Ga", 0.0, 0.0, 0.5093], ["Ga", 0.1667, 0.3333, 0.5093], ["Ga", 0.3333, 0.6667, 0.5093], ["Ga", 0.3333, 0.1667, 0.5093], ["Ga", 0.5, 0.5, 0.5093], ["Ga", 0.6667, 0.8333, 0.5093], ["Ga", 0.5, 0.0, 0.5093], ["Ga", 0.6667, 0.3333, 0.5093], ["Ga", 0.8333, 0.6667, 0.5093], ["Ga", 0.8333, 0.1667, 0.5093], ["N", 0.1667, 0.6667, 0.4951], ["N", 0.3333, 1.0, 0.4951], ["N", 0.1667, 0.1667, 0.4951], ["N", 0.3333, 0.5, 0.4951], ["N", 0.5, 0.8333, 0.4951], ["N", 0.5, 0.3333, 0.4951], ["N", 0.6667, 0.6667, 0.4951], ["N", 0.8333, 1.0, 0.4951], ["N", 0.6667, 0.1667, 0.4951], ["N", 0.8333, 0.5, 0.4951], ["N", 0.0, 0.8333, 0.4951], ["N", 1.0, 0.3333, 0.4951], ["Ga", 0.1667, 0.6667, 0.4515], ["Ga", 0.3333, 1.0, 0.4515], ["Ga", 0.1667, 0.1667, 0.4515], ["Ga", 0.3333, 0.5, 0.4515], ["Ga", 0.5, 0.8333, 0.4515], ["Ga", 0.5, 0.3333, 0.4515], ["Ga", 0.6667, 0.6667, 0.4515], ["Ga", 0.8333, 1.0, 0.4515], ["Ga", 0.6667, 0.1667, 0.4515], ["Ga", 0.8333, 0.5, 0.4515], ["Ga", 0.0, 0.8333, 0.4515], ["Ga", 1.0, 0.3333, 0.4515], ["N", 0.0, 0.5, 0.4372], ["N", 0.1667, 0.8333, 0.4372], ["N", 0.0, 0.0, 0.4372], ["N", 0.1667, 0.3333, 0.4372], ["N", 0.3333, 0.6667, 0.4372], ["N", 0.3333, 0.1667, 0.4372], ["N", 0.5, 0.5, 0.4372], ["N", 0.6667, 0.8333, 0.4372], ["N", 0.5, 0.0, 0.4372], ["N", 0.6667, 0.3333, 0.4372], ["N", 0.8333, 0.6667, 0.4372], ["N", 0.8333, 0.1667, 0.4372], ["Ga", 0.0, 0.5, 0.3936], ["Ga", 0.1667, 0.8333, 0.3936], ["Ga", 0.0, 0.0, 0.3936], ["Ga", 0.1667, 0.3333, 0.3936], ["Ga", 0.3333, 0.6667, 0.3936], ["Ga", 0.3333, 0.1667, 0.3936], ["Ga", 0.5, 0.5, 0.3936], ["Ga", 0.6667, 0.8333, 0.3936], ["Ga", 0.5, 0.0, 0.3936], ["Ga", 0.6667, 0.3333, 0.3936], ["Ga", 0.8333, 0.6667, 0.3936], ["Ga", 0.8333, 0.1667, 0.3936], ["N", 0.1667, 0.6667, 0.3794], ["N", 0.3333, 1.0, 0.3794], ["N", 0.1667, 0.1667, 0.3794], ["N", 0.3333, 0.5, 0.3794], ["N", 0.5, 0.8333, 0.3794], ["N", 0.5, 0.3333, 0.3794], ["N", 0.6667, 0.6667, 0.3794], ["N", 0.8333, 1.0, 0.3794], ["N", 0.6667, 0.1667, 0.3794], ["N", 0.8333, 0.5, 0.3794], ["N", 0.0, 0.8333, 0.3794], ["N", 1.0, 0.3333, 0.3794], ["H", 0.3333, 1.0, 0.3566], ["H", 0.1667, 0.1667, 0.3566], ["H", 0.3333, 0.5, 0.3566], ["H", 0.5, 0.8333, 0.3566], ["H", 0.6667, 0.6667, 0.3566], ["H", 0.6667, 0.1667, 0.3566], ["H", 0.8333, 0.5, 0.3566], ["H", 0.0, 0.8333, 0.3566], ["H", 1.0, 0.3333, 0.3566], ["Ga", 0.0084, 0.5001, 0.9996], ["Ga", 0.1721, 0.8332, 0.9987], ["Ga", 0.9951, 0.9937, 0.0001], ["Ga", 0.1679, 0.329, 0.0013], ["Ga", 0.3366, 0.6635, 0.0012], ["Ga", 0.3395, 0.1712, 0.0004], ["Ga", 0.5021, 0.4969, 0.0027], ["Ga", 0.6635, 0.8233, 0.9981], ["Ga", 0.4988, 0.9986, 0.0005], ["Ga", 0.6704, 0.3337, 0.0003], ["Ga", 0.8362, 0.6615, 0.9999], ["Ga", 0.8268, 0.1583, 0.998], ["N", 0.1721, 0.6685, 0.0146], ["N", 0.3334, 0.001, 0.0138], ["N", 0.1651, 0.1601, 0.0138], ["N", 0.3323, 0.4948, 0.0157], ["N", 0.5027, 0.8324, 0.0138], ["N", 0.5043, 0.3319, 0.0161], ["N", 0.6717, 0.6645, 0.0149], ["N", 0.8276, 0.9937, 0.0136], ["N", 0.6671, 0.1652, 0.0138], ["N", 0.8402, 0.498, 0.0139], ["N", 0.0036, 0.8311, 0.0134], ["N", 0.9969, 0.3263, 0.0128], ["Ga", 0.1674, 0.6673, 0.0579], ["Ga", 0.3331, 0.0, 0.0576], ["Ga", 0.1665, 0.1655, 0.0577], ["Ga", 0.3331, 0.4993, 0.0586], ["Ga", 0.501, 0.8333, 0.0575], ["Ga", 0.5006, 0.333, 0.0586], ["Ga", 0.6679, 0.6672, 0.058], ["Ga", 0.832, 0.9991, 0.0573], ["Ga", 0.6672, 0.1667, 0.0575], ["Ga", 0.8343, 0.4999, 0.0576], ["Ga", 0.0009, 0.8331, 0.0574], ["Ga", 0.9989, 0.3321, 0.0572], ["N", 0.0, 0.5, 0.0721], ["N", 0.1667, 0.8333, 0.0721], ["N", 0.0, 0.0, 0.0721], ["N", 0.1667, 0.3333, 0.0721], ["N", 0.3333, 0.6667, 0.0721], ["N", 0.3333, 0.1667, 0.0721], ["N", 0.5, 0.5, 0.0721], ["N", 0.6667, 0.8333, 0.0721], ["N", 0.5, 0.0, 0.0721], ["N", 0.6667, 0.3333, 0.0721], ["N", 0.8333, 0.6667, 0.0721], ["N", 0.8333, 0.1667, 0.0721], ["Ga", 0.0, 0.5, 0.1157], ["Ga", 0.1667, 0.8333, 0.1157], ["Ga", 0.0, 0.0, 0.1157], ["Ga", 0.1667, 0.3333, 0.1157], ["Ga", 0.3333, 0.6667, 0.1157], ["Ga", 0.3333, 0.1667, 0.1157], ["Ga", 0.5, 0.5, 0.1157], ["Ga", 0.6667, 0.8333, 0.1157], ["Ga", 0.5, 0.0, 0.1157], ["Ga", 0.6667, 0.3333, 0.1157], ["Ga", 0.8333, 0.6667, 0.1157], ["Ga", 0.8333, 0.1667, 0.1157], ["N", 0.1667, 0.6667, 0.13], ["N", 0.3333, 1.0, 0.13], ["N", 0.1667, 0.1667, 0.13], ["N", 0.3333, 0.5, 0.13], ["N", 0.5, 0.8333, 0.13], ["N", 0.5, 0.3333, 0.13], ["N", 0.6667, 0.6667, 0.13], ["N", 0.8333, 1.0, 0.13], ["N", 0.6667, 0.1667, 0.13], ["N", 0.8333, 0.5, 0.13], ["N", 0.0, 0.8333, 0.13], ["N", 1.0, 0.3333, 0.13], ["Ga", 0.1667, 0.6667, 0.1736], ["Ga", 0.3333, 1.0, 0.1736], ["Ga", 0.1667, 0.1667, 0.1736], ["Ga", 0.3333, 0.5, 0.1736], ["Ga", 0.5, 0.8333, 0.1736], ["Ga", 0.5, 0.3333, 0.1736], ["Ga", 0.6667, 0.6667, 0.1736], ["Ga", 0.8333, 1.0, 0.1736], ["Ga", 0.6667, 0.1667, 0.1736], ["Ga", 0.8333, 0.5, 0.1736], ["Ga", 0.0, 0.8333, 0.1736], ["Ga", 1.0, 0.3333, 0.1736], ["N", 0.0, 0.5, 0.1878], ["N", 0.1667, 0.8333, 0.1878], ["N", 0.0, 0.0, 0.1878], ["N", 0.1667, 0.3333, 0.1878], ["N", 0.3333, 0.6667, 0.1878], ["N", 0.3333, 0.1667, 0.1878], ["N", 0.5, 0.5, 0.1878], ["N", 0.6667, 0.8333, 0.1878], ["N", 0.5, 0.0, 0.1878], ["N", 0.6667, 0.3333, 0.1878], ["N", 0.8333, 0.6667, 0.1878], ["N", 0.8333, 0.1667, 0.1878], ["Ga", 0.0, 0.5, 0.2314], ["Ga", 0.1667, 0.8333, 0.2314], ["Ga", 0.0, 0.0, 0.2314], ["Ga", 0.1667, 0.3333, 0.2314], ["Ga", 0.3333, 0.6667, 0.2314], ["Ga", 0.3333, 0.1667, 0.2314], ["Ga", 0.5, 0.5, 0.2314], ["Ga", 0.6667, 0.8333, 0.2314], ["Ga", 0.5, 0.0, 0.2314], ["Ga", 0.6667, 0.3333, 0.2314], ["Ga", 0.8333, 0.6667, 0.2314], ["Ga", 0.8333, 0.1667, 0.2314], ["N", 0.1667, 0.6667, 0.2457], ["N", 0.3333, 1.0, 0.2457], ["N", 0.1667, 0.1667, 0.2457], ["N", 0.3333, 0.5, 0.2457], ["N", 0.5, 0.8333, 0.2457], ["N", 0.5, 0.3333, 0.2457], ["N", 0.6667, 0.6667, 0.2457], ["N", 0.8333, 1.0, 0.2457], ["N", 0.6667, 0.1667, 0.2457], ["N", 0.8333, 0.5, 0.2457], ["N", 0.0, 0.8333, 0.2457], ["N", 1.0, 0.3333, 0.2457], ["H", 0.3333, 1.0, 0.2684], ["H", 0.1667, 0.1667, 0.2684], ["H", 0.3333, 0.5, 0.2684], ["H", 0.5, 0.8333, 0.2684], ["H", 0.6667, 0.6667, 0.2684], ["H", 0.6667, 0.1667, 0.2684], ["H", 0.8333, 0.5, 0.2684], ["H", 0.0, 0.8333, 0.2684], ["H", 1.0, 0.3333, 0.2684], ["O", 0.3582, 0.6374, 0.9613], ["O", 0.1513, 0.1429, 0.8109], ["Be", 0.7738, 0.1831, 0.7331], ["Be", 0.8625, 0.3431, 0.774], ["O", 0.9803, 0.2021, 0.8387], ["Be", 0.3579, 0.7794, 0.7793], ["Be", 0.7566, 0.846, 0.7997], ["O", 0.1441, 0.7881, 0.6645], ["O", 0.3949, 0.5372, 0.914], ["O", 0.8982, 0.3244, 0.7218], ["O", 0.4021, 0.4042, 0.7116], ["Be", 0.7123, 0.0879, 0.794], ["O", 0.7574, 0.1856, 0.7667], ["Be", 0.522, 0.5787, 0.7007], ["O", 0.6706, 0.9295, 0.7928], ["Be", 0.4356, 0.143, 0.6746], ["Be", 0.0394, 0.1021, 0.8371], ["Be", 0.9671, 0.4738, 0.8232], ["O", 0.5751, 0.3978, 0.9157], ["O", 0.9105, 0.7062, 0.8537], ["O", 0.4556, 0.9244, 0.8618], ["O", 0.4688, 0.5199, 0.6651], ["O", 0.8252, 0.4106, 0.8474], ["O", 0.0024, 0.5002, 0.6635], ["Hf", 0.1908, 0.4945, 0.7653], ["O", 0.1962, 0.8385, 0.9565], ["Hf", 0.027, 0.6761, 0.9313], ["O", 0.9541, 0.9831, 0.9593], ["Be", 0.5145, 0.3605, 0.9509], ["O", 0.4906, 0.6971, 0.7162], ["Be", 0.2207, 0.6378, 0.8481], ["Be", 0.0112, 0.6454, 0.677], ["Be", 0.0033, 0.0164, 0.7287], ["O", 0.0826, 0.4804, 0.8473], ["O", 0.3259, 0.6891, 0.6668], ["O", 0.6635, 0.0516, 0.7143], ["O", 0.7964, 0.1282, 0.9557], ["O", 0.6959, 0.7018, 0.8956], ["Be", 0.3339, 0.6642, 0.7035], ["Be", 0.3376, 0.4009, 0.6802], ["O", 0.6032, 0.0001, 0.9103], ["Hf", 0.2377, 0.0749, 0.8843], ["O", 0.8645, 0.6577, 0.6662], ["O", 0.4903, 0.0032, 0.9593], ["Hf", 0.0408, 0.3795, 0.6897], ["O", 0.7253, 0.152, 0.8248], ["O", 0.3606, 0.2604, 0.7792], ["Be", 0.7142, 0.4128, 0.9293], ["O", 0.666, 0.7362, 0.8276], ["O", 0.8612, 0.4722, 0.7617], ["O", 0.7364, 0.4349, 0.7073], ["O", 0.1951, 0.6899, 0.7651], ["O", 0.0538, 0.3334, 0.9108], ["Be", 0.4699, 0.9755, 0.8936], ["O", 0.2115, 0.4002, 0.8067], ["O", 0.1616, 0.1489, 0.9187], ["O", 0.7123, 0.893, 0.6663], ["O", 0.3764, 0.6317, 0.7829], ["Be", 0.6978, 0.2712, 0.8322], ["Be", 0.5994, 0.576, 0.8299], ["O", 0.8717, 0.1799, 0.6694], ["O", 0.8568, 0.478, 0.9126], ["O", 0.0574, 0.5298, 0.9596], ["O", 0.5847, 0.2692, 0.663], ["O", 0.1885, 0.7603, 0.8469], ["O", 0.3631, 0.2188, 0.9597], ["O", 0.9901, 0.3884, 0.7954], ["Be", 0.2164, 0.2752, 0.7877], ["O", 0.8332, 0.974, 0.7155], ["O", 0.3629, 0.2789, 0.8715], ["O", 0.8629, 0.6704, 0.9584], ["O", 0.3475, 0.9957, 0.9086], ["Hf", 0.8441, 0.8459, 0.8618], ["Be", 0.3571, 0.5364, 0.8157], ["Be", 0.8211, 0.132, 0.8482], ["Hf", 0.2056, 0.5076, 0.9326], ["O", 0.978, 0.7502, 0.7685], ["O", 0.2009, 0.5141, 0.7172], ["Be", 0.6332, 0.0463, 0.9427], ["Hf", 0.9736, 0.1411, 0.9311], ["Hf", 0.6349, 0.8515, 0.7429], ["O", 0.1652, 0.3114, 0.9591], ["O", 0.4765, 0.8873, 0.7543], ["O", 0.3092, 0.0467, 0.8442], ["O", 0.4777, 0.1909, 0.7113], ["Be", 0.7568, 0.565, 0.6925], ["O", 0.0022, 1.0, 0.7624], ["O", 0.3661, 0.6467, 0.8417], ["O", 0.9839, 0.8082, 0.9102], ["O", 0.7272, 0.9586, 0.8581], ["O", 0.048, 0.0147, 0.8649], ["O", 0.9737, 0.6061, 0.8124], ["O", 0.4497, 0.4674, 0.8243], ["Be", 0.2904, 0.8096, 0.675], ["O", 0.6424, 0.7695, 0.9572], ["O", 0.0134, 0.984, 0.6624], ["Be", 0.803, 0.5457, 0.8511], ["Hf", 0.9456, 0.3981, 0.8846], ["O", 0.4293, 0.9865, 0.6699], ["Be", 0.067, 0.3467, 0.823], ["O", 0.3015, 0.1493, 0.6643], ["Be", 0.4872, 0.6181, 0.9485], ["O", 0.188, 0.3101, 0.7548], ["O", 0.5046, 0.4936, 0.962], ["Be", 0.0288, 0.0169, 0.7947], ["O", 0.9073, 0.9325, 0.8172], ["Be", 0.8702, 0.47, 0.7267], ["Be", 0.2449, 0.2332, 0.9458], ["O", 0.6543, 0.3499, 0.9602], ["Be", 0.1522, 0.0887, 0.6783], ["O", 0.2963, 0.7942, 0.7102], ["Be", 0.9063, 0.831, 0.7568], ["O", 0.1376, 0.1249, 0.7106], ["Hf", 0.5133, 0.484, 0.8872], ["O", 0.1324, 0.602, 0.905], ["O", 0.6534, 0.5148, 0.8543], ["O", 0.7474, 0.7833, 0.7656], ["Be", 0.0401, 0.7165, 0.837], ["O", 0.5727, 0.2717, 0.8204], ["Hf", 0.5332, 0.8441, 0.8327], ["Hf", 0.3132, 0.2301, 0.7357], ["O", 0.8173, 0.1935, 0.8823], ["Hf", 0.4451, 0.9893, 0.7212], ["Hf", 0.8443, 0.8325, 0.6864], ["Be", 0.7694, 0.0373, 0.6883], ["Be", 0.3293, 0.9068, 0.8388], ["Be", 0.3441, 0.9536, 0.9425], ["O", 0.6867, 0.6478, 0.7019], ["O", 0.2765, 0.9932, 0.7386], ["Hf", 0.1223, 0.7843, 0.7373], ["Be", 0.9301, 0.6054, 0.7808], ["O", 0.845, 0.9775, 0.9065], ["O", 0.1846, 0.3416, 0.6665], ["Hf", 0.393, 0.2462, 0.8241], ["O", 0.3968, 0.8737, 0.8085], ["Hf", 0.815, 0.8011, 0.9323], ["Be", 0.6127, 0.3085, 0.6959], ["O", 0.9973, 0.6157, 0.7118], ["O", 0.9731, 0.8534, 0.7198], ["Be", 0.7307, 0.0256, 0.8905]]}, "structure_after_r2scan": {"lattice_angstrom": [[9.567, 5.524, 0.0], [-9.567, 5.524, 0.0], [0.0, 0.0, 44.888]], "sites_fractional": [["Ga", 0.9999, 0.5006, 0.6227], ["Ga", 0.1607, 0.8304, 0.6244], ["Ga", 0.9995, 0.0004, 0.6222], ["Ga", 0.1689, 0.3368, 0.6247], ["Ga", 0.3311, 0.6669, 0.627], ["Ga", 0.3272, 0.1682, 0.6232], ["Ga", 0.4977, 0.5069, 0.6259], ["Ga", 0.6686, 0.8446, 0.6267], ["Ga", 0.4917, 0.9997, 0.6284], ["Ga", 0.6556, 0.3264, 0.6253], ["Ga", 0.834, 0.6636, 0.6243], ["Ga", 0.8378, 0.1687, 0.6283], ["N", 0.1663, 0.6668, 0.6096], ["N", 0.3293, 0.0001, 0.6109], ["N", 0.1636, 0.1698, 0.6096], ["N", 0.3317, 0.5041, 0.6104], ["N", 0.4987, 0.837, 0.6127], ["N", 0.4952, 0.3378, 0.6105], ["N", 0.669, 0.6733, 0.6129], ["N", 0.8348, 0.0051, 0.6104], ["N", 0.665, 0.1619, 0.6131], ["N", 0.8262, 0.4935, 0.6112], ["N", 0.9965, 0.8306, 0.6096], ["N", 0.9998, 0.333, 0.6112], ["Ga", 0.1677, 0.667, 0.567], ["Ga", 0.3334, 0.9997, 0.5674], ["Ga", 0.1666, 0.1677, 0.5665], ["Ga", 0.333, 0.501, 0.5674], ["Ga", 0.4996, 0.8341, 0.5684], ["Ga", 0.4995, 0.3346, 0.5673], ["Ga", 0.6669, 0.668, 0.5681], ["Ga", 0.833, 0.0011, 0.5673], ["Ga", 0.6665, 0.1649, 0.5686], ["Ga", 0.8319, 0.4988, 0.5672], ["Ga", 1.0, 0.8328, 0.5666], ["Ga", 0.9997, 0.3322, 0.5675], ["N", 0.0, 0.5, 0.5529], ["N", 0.1667, 0.8333, 0.5529], ["N", 0.0, 0.0, 0.5529], ["N", 0.1667, 0.3333, 0.5529], ["N", 0.3333, 0.6667, 0.5529], ["N", 0.3333, 0.1667, 0.5529], ["N", 0.5, 0.5, 0.5529], ["N", 0.6667, 0.8333, 0.5529], ["N", 0.5, 0.0, 0.5529], ["N", 0.6667, 0.3333, 0.5529], ["N", 0.8333, 0.6667, 0.5529], ["N", 0.8333, 0.1667, 0.5529], ["Ga", 0.0, 0.5, 0.5093], ["Ga", 0.1667, 0.8333, 0.5093], ["Ga", 0.0, 0.0, 0.5093], ["Ga", 0.1667, 0.3333, 0.5093], ["Ga", 0.3333, 0.6667, 0.5093], ["Ga", 0.3333, 0.1667, 0.5093], ["Ga", 0.5, 0.5, 0.5093], ["Ga", 0.6667, 0.8333, 0.5093], ["Ga", 0.5, 0.0, 0.5093], ["Ga", 0.6667, 0.3333, 0.5093], ["Ga", 0.8333, 0.6667, 0.5093], ["Ga", 0.8333, 0.1667, 0.5093], ["N", 0.1667, 0.6667, 0.4951], ["N", 0.3333, 1.0, 0.4951], ["N", 0.1667, 0.1667, 0.4951], ["N", 0.3333, 0.5, 0.4951], ["N", 0.5, 0.8333, 0.4951], ["N", 0.5, 0.3333, 0.4951], ["N", 0.6667, 0.6667, 0.4951], ["N", 0.8333, 1.0, 0.4951], ["N", 0.6667, 0.1667, 0.4951], ["N", 0.8333, 0.5, 0.4951], ["N", 0.0, 0.8333, 0.4951], ["N", 1.0, 0.3333, 0.4951], ["Ga", 0.1667, 0.6667, 0.4515], ["Ga", 0.3333, 1.0, 0.4515], ["Ga", 0.1667, 0.1667, 0.4515], ["Ga", 0.3333, 0.5, 0.4515], ["Ga", 0.5, 0.8333, 0.4515], ["Ga", 0.5, 0.3333, 0.4515], ["Ga", 0.6667, 0.6667, 0.4515], ["Ga", 0.8333, 1.0, 0.4515], ["Ga", 0.6667, 0.1667, 0.4515], ["Ga", 0.8333, 0.5, 0.4515], ["Ga", 0.0, 0.8333, 0.4515], ["Ga", 1.0, 0.3333, 0.4515], ["N", 0.0, 0.5, 0.4372], ["N", 0.1667, 0.8333, 0.4372], ["N", 0.0, 0.0, 0.4372], ["N", 0.1667, 0.3333, 0.4372], ["N", 0.3333, 0.6667, 0.4372], ["N", 0.3333, 0.1667, 0.4372], ["N", 0.5, 0.5, 0.4372], ["N", 0.6667, 0.8333, 0.4372], ["N", 0.5, 0.0, 0.4372], ["N", 0.6667, 0.3333, 0.4372], ["N", 0.8333, 0.6667, 0.4372], ["N", 0.8333, 0.1667, 0.4372], ["Ga", 0.0, 0.5, 0.3936], ["Ga", 0.1667, 0.8333, 0.3936], ["Ga", 0.0, 0.0, 0.3936], ["Ga", 0.1667, 0.3333, 0.3936], ["Ga", 0.3333, 0.6667, 0.3936], ["Ga", 0.3333, 0.1667, 0.3936], ["Ga", 0.5, 0.5, 0.3936], ["Ga", 0.6667, 0.8333, 0.3936], ["Ga", 0.5, 0.0, 0.3936], ["Ga", 0.6667, 0.3333, 0.3936], ["Ga", 0.8333, 0.6667, 0.3936], ["Ga", 0.8333, 0.1667, 0.3936], ["N", 0.1667, 0.6667, 0.3794], ["N", 0.3333, 1.0, 0.3794], ["N", 0.1667, 0.1667, 0.3794], ["N", 0.3333, 0.5, 0.3794], ["N", 0.5, 0.8333, 0.3794], ["N", 0.5, 0.3333, 0.3794], ["N", 0.6667, 0.6667, 0.3794], ["N", 0.8333, 1.0, 0.3794], ["N", 0.6667, 0.1667, 0.3794], ["N", 0.8333, 0.5, 0.3794], ["N", 0.0, 0.8333, 0.3794], ["N", 1.0, 0.3333, 0.3794], ["H", 0.3333, 1.0, 0.3566], ["H", 0.1667, 0.1667, 0.3566], ["H", 0.3333, 0.5, 0.3566], ["H", 0.5, 0.8333, 0.3566], ["H", 0.6667, 0.6667, 0.3566], ["H", 0.6667, 0.1667, 0.3566], ["H", 0.8333, 0.5, 0.3566], ["H", 0.0, 0.8333, 0.3566], ["H", 1.0, 0.3333, 0.3566], ["Ga", 0.0096, 0.5021, 0.9992], ["Ga", 0.1728, 0.8349, 0.9991], ["Ga", 0.9956, 0.9961, 0.9998], ["Ga", 0.1685, 0.3314, 0.0009], ["Ga", 0.3373, 0.665, 0.0007], ["Ga", 0.3399, 0.1733, 0.0], ["Ga", 0.5026, 0.4986, 0.0023], ["Ga", 0.6646, 0.8249, 0.998], ["Ga", 0.4992, 0.0002, 0.0005], ["Ga", 0.6705, 0.3355, 1.0], ["Ga", 0.8368, 0.6632, 0.9996], ["Ga", 0.8265, 0.1597, 0.9979], ["N", 0.1732, 0.6699, 0.0146], ["N", 0.3343, 0.0033, 0.0139], ["N", 0.1658, 0.1624, 0.0136], ["N", 0.3331, 0.4966, 0.0156], ["N", 0.5035, 0.8338, 0.0137], ["N", 0.5048, 0.3337, 0.0159], ["N", 0.6724, 0.6658, 0.0148], ["N", 0.8281, 0.9954, 0.0136], ["N", 0.6673, 0.1671, 0.0138], ["N", 0.8411, 0.4997, 0.0136], ["N", 0.0039, 0.833, 0.0132], ["N", 0.9974, 0.3278, 0.0126], ["Ga", 0.1676, 0.6674, 0.0577], ["Ga", 0.3331, 0.0005, 0.0576], ["Ga", 0.1666, 0.1658, 0.0575], ["Ga", 0.3331, 0.4996, 0.0584], ["Ga", 0.5011, 0.8334, 0.0574], ["Ga", 0.5007, 0.3333, 0.0584], ["Ga", 0.668, 0.6673, 0.0579], ["Ga", 0.8319, 0.9992, 0.0572], ["Ga", 0.6672, 0.1671, 0.0574], ["Ga", 0.8344, 0.5001, 0.0574], ["Ga", 0.0007, 0.8334, 0.0572], ["Ga", 0.9989, 0.3323, 0.057], ["N", 0.0, 0.5, 0.0721], ["N", 0.1667, 0.8333, 0.0721], ["N", 0.0, 0.0, 0.0721], ["N", 0.1667, 0.3333, 0.0721], ["N", 0.3333, 0.6667, 0.0721], ["N", 0.3333, 0.1667, 0.0721], ["N", 0.5, 0.5, 0.0721], ["N", 0.6667, 0.8333, 0.0721], ["N", 0.5, 0.0, 0.0721], ["N", 0.6667, 0.3333, 0.0721], ["N", 0.8333, 0.6667, 0.0721], ["N", 0.8333, 0.1667, 0.0721], ["Ga", 0.0, 0.5, 0.1157], ["Ga", 0.1667, 0.8333, 0.1157], ["Ga", 0.0, 0.0, 0.1157], ["Ga", 0.1667, 0.3333, 0.1157], ["Ga", 0.3333, 0.6667, 0.1157], ["Ga", 0.3333, 0.1667, 0.1157], ["Ga", 0.5, 0.5, 0.1157], ["Ga", 0.6667, 0.8333, 0.1157], ["Ga", 0.5, 0.0, 0.1157], ["Ga", 0.6667, 0.3333, 0.1157], ["Ga", 0.8333, 0.6667, 0.1157], ["Ga", 0.8333, 0.1667, 0.1157], ["N", 0.1667, 0.6667, 0.13], ["N", 0.3333, 1.0, 0.13], ["N", 0.1667, 0.1667, 0.13], ["N", 0.3333, 0.5, 0.13], ["N", 0.5, 0.8333, 0.13], ["N", 0.5, 0.3333, 0.13], ["N", 0.6667, 0.6667, 0.13], ["N", 0.8333, 1.0, 0.13], ["N", 0.6667, 0.1667, 0.13], ["N", 0.8333, 0.5, 0.13], ["N", 0.0, 0.8333, 0.13], ["N", 1.0, 0.3333, 0.13], ["Ga", 0.1667, 0.6667, 0.1736], ["Ga", 0.3333, 1.0, 0.1736], ["Ga", 0.1667, 0.1667, 0.1736], ["Ga", 0.3333, 0.5, 0.1736], ["Ga", 0.5, 0.8333, 0.1736], ["Ga", 0.5, 0.3333, 0.1736], ["Ga", 0.6667, 0.6667, 0.1736], ["Ga", 0.8333, 1.0, 0.1736], ["Ga", 0.6667, 0.1667, 0.1736], ["Ga", 0.8333, 0.5, 0.1736], ["Ga", 0.0, 0.8333, 0.1736], ["Ga", 1.0, 0.3333, 0.1736], ["N", 0.0, 0.5, 0.1878], ["N", 0.1667, 0.8333, 0.1878], ["N", 0.0, 0.0, 0.1878], ["N", 0.1667, 0.3333, 0.1878], ["N", 0.3333, 0.6667, 0.1878], ["N", 0.3333, 0.1667, 0.1878], ["N", 0.5, 0.5, 0.1878], ["N", 0.6667, 0.8333, 0.1878], ["N", 0.5, 0.0, 0.1878], ["N", 0.6667, 0.3333, 0.1878], ["N", 0.8333, 0.6667, 0.1878], ["N", 0.8333, 0.1667, 0.1878], ["Ga", 0.0, 0.5, 0.2314], ["Ga", 0.1667, 0.8333, 0.2314], ["Ga", 0.0, 0.0, 0.2314], ["Ga", 0.1667, 0.3333, 0.2314], ["Ga", 0.3333, 0.6667, 0.2314], ["Ga", 0.3333, 0.1667, 0.2314], ["Ga", 0.5, 0.5, 0.2314], ["Ga", 0.6667, 0.8333, 0.2314], ["Ga", 0.5, 0.0, 0.2314], ["Ga", 0.6667, 0.3333, 0.2314], ["Ga", 0.8333, 0.6667, 0.2314], ["Ga", 0.8333, 0.1667, 0.2314], ["N", 0.1667, 0.6667, 0.2457], ["N", 0.3333, 1.0, 0.2457], ["N", 0.1667, 0.1667, 0.2457], ["N", 0.3333, 0.5, 0.2457], ["N", 0.5, 0.8333, 0.2457], ["N", 0.5, 0.3333, 0.2457], ["N", 0.6667, 0.6667, 0.2457], ["N", 0.8333, 1.0, 0.2457], ["N", 0.6667, 0.1667, 0.2457], ["N", 0.8333, 0.5, 0.2457], ["N", 0.0, 0.8333, 0.2457], ["N", 1.0, 0.3333, 0.2457], ["H", 0.3333, 1.0, 0.2684], ["H", 0.1667, 0.1667, 0.2684], ["H", 0.3333, 0.5, 0.2684], ["H", 0.5, 0.8333, 0.2684], ["H", 0.6667, 0.6667, 0.2684], ["H", 0.6667, 0.1667, 0.2684], ["H", 0.8333, 0.5, 0.2684], ["H", 0.0, 0.8333, 0.2684], ["H", 1.0, 0.3333, 0.2684], ["O", 0.3611, 0.641, 0.9609], ["O", 0.1476, 0.1521, 0.8118], ["Be", 0.7736, 0.1893, 0.7335], ["Be", 0.8622, 0.3511, 0.7739], ["O", 0.9776, 0.2129, 0.8393], ["Be", 0.3578, 0.7874, 0.7794], ["Be", 0.7525, 0.8507, 0.7996], ["O", 0.1439, 0.7921, 0.6647], ["O", 0.4, 0.542, 0.9132], ["O", 0.8998, 0.3311, 0.7226], ["O", 0.4012, 0.4099, 0.7123], ["Be", 0.71, 0.0938, 0.794], ["O", 0.7574, 0.1932, 0.7671], ["Be", 0.5233, 0.5849, 0.7012], ["O", 0.6686, 0.9357, 0.7922], ["Be", 0.4354, 0.1484, 0.675], ["Be", 0.0399, 0.1161, 0.8382], ["Be", 0.9569, 0.4758, 0.824], ["O", 0.5774, 0.404, 0.9151], ["O", 0.9151, 0.7211, 0.8555], ["O", 0.4497, 0.9298, 0.8617], ["O", 0.4705, 0.523, 0.6655], ["O", 0.8201, 0.4072, 0.8483], ["O", 0.0046, 0.505, 0.664], ["Hf", 0.1941, 0.5051, 0.7661], ["O", 0.1984, 0.8409, 0.9572], ["Hf", 0.0305, 0.681, 0.9313], ["O", 0.9544, 0.9899, 0.9592], ["Be", 0.5145, 0.3636, 0.9502], ["O", 0.4905, 0.7033, 0.7161], ["Be", 0.2153, 0.6447, 0.8482], ["Be", 0.012, 0.6502, 0.6774], ["Be", 0.0043, 0.0227, 0.7292], ["O", 0.0783, 0.4894, 0.8471], ["O", 0.3272, 0.6958, 0.667], ["O", 0.6642, 0.0579, 0.7146], ["O", 0.7939, 0.131, 0.9558], ["O", 0.7, 0.7076, 0.8955], ["Be", 0.334, 0.67, 0.7037], ["Be", 0.3386, 0.406, 0.6807], ["O", 0.5986, 0.0005, 0.9104], ["Hf", 0.2293, 0.0724, 0.8852], ["O", 0.8647, 0.6627, 0.6664], ["O", 0.4899, 0.0074, 0.9595], ["Hf", 0.0422, 0.3848, 0.6905], ["O", 0.7188, 0.1531, 0.8253], ["O", 0.36, 0.2715, 0.7806], ["Be", 0.7145, 0.418, 0.9292], ["O", 0.659, 0.7412, 0.8272], ["O", 0.8557, 0.4781, 0.7618], ["O", 0.7373, 0.44, 0.7071], ["O", 0.1935, 0.696, 0.7661], ["O", 0.0558, 0.3392, 0.9103], ["Be", 0.4655, 0.9773, 0.8938], ["O", 0.2107, 0.4098, 0.8074], ["O", 0.1587, 0.1517, 0.9189], ["O", 0.7133, 0.8977, 0.6667], ["O", 0.3787, 0.6409, 0.7837], ["Be", 0.6915, 0.272, 0.8332], ["Be", 0.5967, 0.582, 0.83], ["O", 0.8724, 0.1846, 0.6697], ["O", 0.859, 0.4822, 0.9136], ["O", 0.0621, 0.5343, 0.9594], ["O", 0.5847, 0.2731, 0.6631], ["O", 0.1822, 0.7647, 0.8444], ["O", 0.3621, 0.2221, 0.9594], ["O", 0.9885, 0.4003, 0.7957], ["Be", 0.2165, 0.2849, 0.7887], ["O", 0.8337, 0.98, 0.716], ["O", 0.3607, 0.2771, 0.8728], ["O", 0.8644, 0.6735, 0.9582], ["O", 0.3442, 0.9965, 0.9091], ["Hf", 0.8405, 0.8533, 0.8613], ["Be", 0.3537, 0.5433, 0.8181], ["Be", 0.8168, 0.1371, 0.8488], ["Hf", 0.2104, 0.513, 0.9314], ["O", 0.9773, 0.756, 0.7698], ["O", 0.2017, 0.5215, 0.7176], ["Be", 0.6313, 0.0504, 0.9426], ["Hf", 0.9712, 0.1462, 0.9303], ["Hf", 0.6339, 0.858, 0.7434], ["O", 0.166, 0.3166, 0.9589], ["O", 0.4745, 0.8928, 0.7541], ["O", 0.2997, 0.0472, 0.8443], ["O", 0.4773, 0.1968, 0.7113], ["Be", 0.758, 0.5713, 0.6928], ["O", 0.0044, 0.0079, 0.7629], ["O", 0.3609, 0.6558, 0.8423], ["O", 0.9966, 0.8225, 0.9117], ["O", 0.7228, 0.9646, 0.8583], ["O", 0.043, 0.0243, 0.8651], ["O", 0.9381, 0.6008, 0.8149], ["O", 0.4427, 0.4734, 0.8296], ["Be", 0.29, 0.8148, 0.6753], ["O", 0.6456, 0.7718, 0.9572], ["O", 0.0147, 0.9892, 0.6629], ["Be", 0.8123, 0.5588, 0.8461], ["Hf", 0.9432, 0.4019, 0.8847], ["O", 0.4282, 0.9911, 0.6702], ["Be", 0.0649, 0.3571, 0.8232], ["O", 0.3016, 0.1544, 0.6645], ["Be", 0.4896, 0.621, 0.948], ["O", 0.186, 0.3165, 0.7557], ["O", 0.5046, 0.496, 0.9618], ["Be", 0.0249, 0.0259, 0.7954], ["O", 0.9016, 0.9375, 0.8169], ["Be", 0.8698, 0.4766, 0.7268], ["Be", 0.2429, 0.2363, 0.9457], ["O", 0.6533, 0.353, 0.96], ["Be", 0.1531, 0.096, 0.6788], ["O", 0.2939, 0.7995, 0.7105], ["Be", 0.907, 0.8389, 0.7578], ["O", 0.1376, 0.1322, 0.7111], ["Hf", 0.5158, 0.4875, 0.8853], ["O", 0.1356, 0.6088, 0.9046], ["O", 0.6616, 0.5249, 0.8523], ["O", 0.7477, 0.7903, 0.7657], ["Be", 0.0342, 0.7264, 0.8367], ["O", 0.5662, 0.2732, 0.8217], ["Hf", 0.5297, 0.852, 0.8325], ["Hf", 0.311, 0.2373, 0.7371], ["O", 0.8158, 0.1962, 0.8836], ["Hf", 0.4433, 0.9945, 0.7212], ["Hf", 0.8454, 0.8386, 0.6871], ["Be", 0.7702, 0.0428, 0.6887], ["Be", 0.3252, 0.9124, 0.8383], ["Be", 0.3441, 0.9567, 0.9428], ["O", 0.688, 0.6535, 0.7026], ["O", 0.2765, 0.9992, 0.7395], ["Hf", 0.1207, 0.7911, 0.7382], ["Be", 0.9162, 0.608, 0.7815], ["O", 0.8425, 0.9804, 0.9065], ["O", 0.1856, 0.3467, 0.6669], ["Hf", 0.3866, 0.2469, 0.8256], ["O", 0.3962, 0.8839, 0.8081], ["Hf", 0.8189, 0.8062, 0.9322], ["Be", 0.6124, 0.3139, 0.6959], ["O", 0.9969, 0.6223, 0.7123], ["O", 0.9744, 0.8602, 0.7205], ["Be", 0.7271, 0.0282, 0.891]]}, "definitions": "The barrier for holes is the channel's valence edge less the insulator's, and that for electrons is the insulator's conduction edge less the channel's. By our own rule, the glass's valence edge passes over one filled level for every 20 anions, which in oxides usually puts it 0.2 to 0.7 eV under the highest, and with nitrogen can put it further. Its conduction edge passes over up to as many empty levels that are spread over fewer than ten atoms.", "run_times": ["r²SCAN and HSE06 on the channel's crystal (4 atoms): 11 s on 16 vCPUs (Intel Xeon).", "melt, quench and vibrations of the glass with PET-MAD, 6 runs (124 atoms): 1,548 to 3,564 s each on 4 vCPUs (AMD EPYC, Intel Xeon).", "r²SCAN relaxation of the glass in the DFT code, 6 runs (124 atoms): 141 to 421 s each on 16 vCPUs (AMD EPYC, Intel Xeon).", "levels of the glass in the DFT code, once with HSE06 and twice with dielectric-dependent PBE0, 6 runs (124 atoms): 295 to 444 s each on 16 vCPUs (AMD EPYC).", "melt and quench of the insulator on the channel with PET-MAD, 10 runs (308 atoms): 1,004 to 3,912 s each on 16 vCPUs (AMD EPYC, Intel Xeon).", "r²SCAN relaxation of the stack in the DFT code, 10 runs (398 atoms): 371 to 1,036 s each on 16 vCPUs (AMD EPYC, Intel Xeon)."]}